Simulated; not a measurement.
{"material": "amorphous Al₀.₇Ta₀.₃O₁.₈ on Si₃Ge", "family": "amorphous insulators on silicon, germanium and other cubic channels", "design": {"channel": "Si3Ge", "host": "Al", "guest": "Ta", "share": 0.3, "nitrogen": 0}, "what": "one periodic stack of amorphous Al₀.₇Ta₀.₃O₁.₈ and Si₃Ge(001), with two interfaces", "formula": "Al32Ta14Ge24O99Si64", "method": "A stack is periodic, with two abrupt interfaces on Si₃Ge(001), and has no native oxide, interlayer, hydrogen or fixed charge. The insulator has just enough extra anions to take the electrons of the faces' cut bonds. The channel is an unstrained, ordered cell of eight atoms, and not a random alloy. The insulator was melted and quenched between the faces by the learned potential PET-MAD, with every mass set to 25 u, under restraints that keep the channel whole, its back bonds free of anions, the anions apart and the film unpolarised. Then r²SCAN relaxed it for up to about eight steps at one k-point, with the channel's inner planes held, and lined up the two sides by the potentials at their atoms. The insulator's edges are medians over 6 cells of the glass alone, which PET-MAD quenched and r²SCAN relaxed. They are from PBE0 with 1/ε∞ of exact exchange, in one snapshot of PET-MAD's zero-point and 300 K vibrations. The channel's edges are HSE06's at r²SCAN's lattice, with the valence edge raised as spin–orbit coupling raises r²SCAN's. The code is our DFT code, but for the channel's lattice and spin–orbit shift and the glass's ε∞, which are VASP's.", "check_against_measurements": {"summary": "This method failed its check, against internal photoemission from one group on 12 channels and photoemission from seven groups on silicon. Between channels, a change in the insulator's conduction edge over the channel's valence edge was 0.68 eV off (root mean square), where 0.5 was allowed and predicting no change gives 0.70. A change of insulator was 0.69 eV off for electrons, against 0.64, and 0.87 for holes, against 0.92. Without silica, both were about twice as far off as predicting no change. Against internal photoemission, the conduction edges of insulators other than silica lay 0.5 eV too low on silicon, on average, and 0.5 eV too high on germanium. Barriers for holes were 0.7 eV too high on average, and Al₂O₃'s and HfO₂'s on silicon 0.9 to 2.3 eV too high. Nine of the alloy channels weren't compared, SiGe among them. The channel's gap, which the barrier for electrons subtracts, is unchecked, as are the density, the permittivity and the bonds.", "properties": {}}, "caveats": ["The potential feels no long-range field, and it sets where the ions near the interface end up, and so the interface's dipole. Melting eight pairs again in r²SCAN moved their mean barriers by up to 0.7 eV, and the standard errors leave that out.", "A stack has a gap if r²SCAN gives it over 0.3 eV at its one k-point. The others are averaged in, and the mean is unsound if they are the majority.", "By our own rule, a cell is partly crystallised if its cations' strongest Bragg peak is over half a perfect crystal's. Glassy ones have 0.15 to 0.4 of it, and some lie between.", "The hybrid's gaps of these glasses can miss those of real films by about 2 eV either way. Silica's is 9.9 eV against a measured 8.9 (Afanas'ev and Stesmans, 2000)."], "against_photoemission": "This very pair wasn't compared. In the check's Al₂O₃ on Si, the insulator's conduction edge over the channel's valence edge is 1.37 eV below the median of 4 series of measurements (whose values span 0.6 eV), and the barrier for holes is 1.87 eV above the median of 6 series of measurements (whose values span 1.0 eV). This design may miss by another amount.", "this_stack": {"electron_barrier_ev": null, "hole_barrier_ev": null, "r2scan_gap_at_one_k_point_ev": 1.157}, "mean_of_all_stacks": {"electron_barrier_ev": null, "hole_barrier_ev": null, "percent_with_a_gap": 90.0}, "partly_crystallised": false, "strongest_bragg_peak_of_the_cations": 0.246, "mean_atom_of_the_channel_faces": {"bonds_to_insulator_anions": 2.062, "bonds_to_insulator_cations": 0.25, "bonds_along_the_face": 0.0, "share_with_under_four_bonds": 0.0}, "largest_force_left_ev_angstrom": 0.12, "quench_ps": 13.8, "structure_from_learned_potential": {"lattice_angstrom": [[10.99, 0.0, 0.0], [0.0, 10.99, 0.0], [0.0, 0.0, 31.384]], "sites_fractional": [["Si", 0.9668, 0.9933, 0.4374], ["Si", 0.2591, 0.2762, 0.4361], ["Si", 0.0385, 0.5315, 0.434], ["Si", 0.2318, 0.7494, 0.4376], ["Si", 0.5235, 0.0298, 0.4436], ["Si", 0.741, 0.2249, 0.4414], ["Si", 0.4721, 0.4866, 0.4414], ["Si", 0.772, 0.7773, 0.4398], ["Ge", 0.1274, 0.3816, 0.3899], ["Si", 0.3809, 0.1326, 0.3981], ["Ge", 0.1196, 0.8868, 0.3959], ["Si", 0.3761, 0.6342, 0.3963], ["Ge", 0.6256, 0.3758, 0.401], ["Si", 0.8692, 0.1291, 0.3913], ["Ge", 0.6209, 0.8791, 0.398], ["Si", 0.879, 0.6328, 0.3969], ["Si", 0.9994, 0.2506, 0.3497], ["Ge", 0.2546, 0.007, 0.3522], ["Si", 0.0007, 0.7534, 0.3508], ["Ge", 0.2584, 0.5081, 0.3484], ["Si", 0.5024, 0.254, 0.3522], ["Ge", 0.747, 0.9986, 0.3494], ["Si", 0.5023, 0.7521, 0.3518], ["Ge", 0.7518, 0.5027, 0.3535], ["Si", 0.1236, 0.1264, 0.3064], ["Si", 0.3764, 0.3736, 0.3064], ["Si", 0.1236, 0.6264, 0.3064], ["Si", 0.3764, 0.8736, 0.3064], ["Si", 0.6236, 0.1264, 0.3064], ["Si", 0.8764, 0.3736, 0.3064], ["Si", 0.6236, 0.6264, 0.3064], ["Si", 0.8764, 0.8736, 0.3064], ["Si", 0.9986, 0.0014, 0.2636], ["Si", 0.2514, 0.2486, 0.2636], ["Si", 0.9986, 0.5014, 0.2636], ["Si", 0.2514, 0.7486, 0.2636], ["Si", 0.4986, 0.0014, 0.2636], ["Si", 0.7514, 0.2486, 0.2636], ["Si", 0.4986, 0.5014, 0.2636], ["Si", 0.7514, 0.7486, 0.2636], ["Ge", 0.1236, 0.3736, 0.2198], ["Si", 0.3764, 0.1264, 0.2198], ["Ge", 0.1236, 0.8736, 0.2198], ["Si", 0.3764, 0.6264, 0.2198], ["Ge", 0.6236, 0.3736, 0.2198], ["Si", 0.8764, 0.1264, 0.2198], ["Ge", 0.6236, 0.8736, 0.2198], ["Si", 0.8764, 0.6264, 0.2198], ["Si", 0.9986, 0.2486, 0.1751], ["Ge", 0.2514, 0.0014, 0.1751], ["Si", 0.9986, 0.7486, 0.1751], ["Ge", 0.2514, 0.5014, 0.1751], ["Si", 0.4986, 0.2486, 0.1751], ["Ge", 0.7514, 0.0014, 0.1751], ["Si", 0.4986, 0.7486, 0.1751], ["Ge", 0.7514, 0.5014, 0.1751], ["Si", 0.1236, 0.1264, 0.1313], ["Si", 0.3764, 0.3736, 0.1313], ["Si", 0.1236, 0.6264, 0.1313], ["Si", 0.3764, 0.8736, 0.1313], ["Si", 0.6236, 0.1264, 0.1313], ["Si", 0.8764, 0.3736, 0.1313], ["Si", 0.6236, 0.6264, 0.1313], ["Si", 0.8764, 0.8736, 0.1313], ["Si", 0.0063, 0.9981, 0.0853], ["Si", 0.2605, 0.2386, 0.0868], ["Si", 0.0061, 0.489, 0.0898], ["Si", 0.253, 0.7453, 0.0907], ["Si", 0.5048, 0.0001, 0.0872], ["Si", 0.7572, 0.2472, 0.0864], ["Si", 0.5054, 0.4905, 0.0899], ["Si", 0.7595, 0.744, 0.0901], ["Ge", 0.1074, 0.3392, 0.0468], ["Si", 0.3886, 0.1169, 0.038], ["Ge", 0.133, 0.8609, 0.0429], ["Si", 0.3768, 0.6144, 0.0513], ["Ge", 0.6207, 0.3617, 0.042], ["Si", 0.8899, 0.1313, 0.0409], ["Ge", 0.64, 0.8714, 0.047], ["Si", 0.8821, 0.6163, 0.0483], ["Si", 0.9867, 0.2121, 0.9785], ["Ge", 0.3013, 0.9406, 0.9981], ["Si", 0.0178, 0.7145, 0.0032], ["Ge", 0.2355, 0.4869, 0.0118], ["Si", 0.536, 0.2173, 0.992], ["Ge", 0.7558, 0.0073, 0.9971], ["Si", 0.5067, 0.7382, 0.013], ["Ge", 0.7296, 0.5201, 0.0027], ["O", 0.199, 0.1752, 0.6194], ["Al", 0.8629, 0.6518, 0.6193], ["Al", 0.2441, 0.2782, 0.6631], ["Ta", 0.4712, 0.5967, 0.5457], ["O", 0.3661, 0.0678, 0.8008], ["O", 0.5768, 0.188, 0.7742], ["O", 0.4907, 0.859, 0.8936], ["Al", 0.4578, 0.9333, 0.6821], ["Al", 0.7433, 0.46, 0.5712], ["O", 0.5411, 0.9497, 0.8244], ["O", 0.0203, 0.5405, 0.7147], ["O", 0.1103, 0.9424, 0.6299], ["O", 0.5045, 0.5405, 0.4886], ["O", 0.4042, 0.5672, 0.6022], ["Al", 0.5493, 0.2454, 0.8957], ["Ta", 0.1886, 0.5387, 0.7003], ["Al", 0.6618, 0.186, 0.58], ["O", 0.763, 0.3562, 0.7959], ["O", 0.7512, 0.5176, 0.9472], ["Al", 0.5447, 0.1995, 0.6653], ["O", 0.959, 0.2596, 0.6364], ["O", 0.1993, 0.2612, 0.4834], ["Al", 0.1891, 0.3384, 0.8236], ["O", 0.5813, 0.8359, 0.6744], ["O", 0.3992, 0.2307, 0.6426], ["O", 0.3404, 0.348, 0.8178], ["O", 0.5186, 0.0765, 0.6991], ["O", 0.6881, 0.7424, 0.8268], ["Al", 0.4658, 0.4505, 0.717], ["Al", 0.0903, 0.1112, 0.8418], ["O", 0.3202, 0.8339, 0.8438], ["Ta", 0.6506, 0.8638, 0.8644], ["O", 0.8662, 0.4865, 0.6099], ["Al", 0.8068, 0.0273, 0.734], ["O", 0.8773, 0.2185, 0.9402], ["Ta", 0.9011, 0.4727, 0.7525], ["Al", 0.8228, 0.1017, 0.9011], ["O", 0.4273, 0.8996, 0.7367], ["O", 0.4637, 0.1187, 0.8842], ["O", 0.6528, 0.3376, 0.5683], ["O", 0.9242, 0.83, 0.795], ["O", 0.36, 0.9501, 0.6386], ["O", 0.9756, 0.3275, 0.753], ["O", 0.5122, 0.5931, 0.7011], ["Al", 0.0654, 0.1967, 0.7468], ["O", 0.0893, 0.9645, 0.8166], ["O", 0.2613, 0.9435, 0.9449], ["Al", 0.0528, 0.1045, 0.6207], ["O", 0.0275, 0.4604, 0.4781], ["O", 0.6389, 0.5907, 0.562], ["O", 0.3031, 0.5012, 0.5381], ["Ta", 0.6669, 0.3068, 0.7483], ["O", 0.9888, 0.0661, 0.4817], ["Al", 0.9776, 0.4699, 0.5282], ["O", 0.5117, 0.2861, 0.9478], ["Al", 0.1709, 0.5557, 0.934], ["O", 0.1206, 0.7024, 0.83], ["O", 0.955, 0.1574, 0.8704], ["Ta", 0.5153, 0.0173, 0.7666], ["O", 0.0245, 0.0933, 0.5664], ["O", 0.023, 0.915, 0.8978], ["Al", 0.2253, 0.6048, 0.8049], ["O", 0.0757, 0.5192, 0.5716], ["O", 0.7738, 0.1815, 0.7145], ["O", 0.8973, 0.5784, 0.8033], ["Al", 0.7305, 0.3407, 0.8511], ["O", 0.2209, 0.7388, 0.5839], ["O", 0.9273, 0.0481, 0.6534], ["O", 0.2262, 0.6438, 0.6575], ["O", 0.5303, 0.622, 0.8978], ["O", 0.7777, 0.9724, 0.8672], ["O", 0.4471, 0.758, 0.5389], ["Ta", 0.9891, 0.8791, 0.6726], ["O", 0.8283, 0.5218, 0.527], ["O", 0.7532, 0.6784, 0.7435], ["O", 0.6359, 0.1118, 0.9822], ["O", 0.9736, 0.725, 0.6501], ["O", 0.0797, 0.1086, 0.9619], ["O", 0.7323, 0.6412, 0.6508], ["Al", 0.6558, 0.6372, 0.9309], ["O", 0.5588, 0.3312, 0.6973], ["O", 0.1215, 0.4821, 0.8143], ["O", 0.3012, 0.9738, 0.5601], ["O", 0.9696, 0.3248, 0.5531], ["Al", 0.7654, 0.6713, 0.5327], ["O", 0.9606, 0.0677, 0.751], ["O", 0.6325, 0.1276, 0.4552], ["O", 0.8449, 0.734, 0.5733], ["Ta", 0.3588, 0.1284, 0.5899], ["O", 0.159, 0.2136, 0.7039], ["O", 0.1341, 0.2931, 0.8737], ["O", 0.525, 0.1041, 0.5848], ["Al", 0.0242, 0.9259, 0.7676], ["O", 0.0883, 0.8677, 0.7206], ["Al", 0.8867, 0.8296, 0.9181], ["Al", 0.8355, 0.1818, 0.6599], ["Al", 0.0293, 0.833, 0.8458], ["Al", 0.0074, 0.5891, 0.8496], ["O", 0.6889, 0.1882, 0.6369], ["Al", 0.462, 0.4397, 0.821], ["Ta", 0.3738, 0.0023, 0.8547], ["O", 0.5701, 0.3765, 0.8582], ["O", 0.7698, 0.4374, 0.7183], ["Ta", 0.9231, 0.1648, 0.5269], ["O", 0.3677, 0.3801, 0.4581], ["O", 0.8263, 0.2577, 0.4815], ["O", 0.8431, 0.8964, 0.7038], ["O", 0.93, 0.7232, 0.873], ["O", 0.3766, 0.5897, 0.83], ["O", 0.3495, 0.2513, 0.5506], ["O", 0.1301, 0.2051, 0.7981], ["Al", 0.8125, 0.7185, 0.7932], ["O", 0.4643, 0.9816, 0.4872], ["O", 0.682, 0.9743, 0.7612], ["Ta", 0.9883, 0.3306, 0.9014], ["O", 0.3144, 0.4122, 0.6999], ["O", 0.0338, 0.3489, 0.9611], ["O", 0.0562, 0.5104, 0.8982], ["O", 0.2615, 0.67, 0.9114], ["O", 0.7807, 0.1157, 0.5527], ["O", 0.2482, 0.6082, 0.7493], ["O", 0.7048, 0.2076, 0.8826], ["O", 0.1357, 0.6389, 0.4462], ["Ta", 0.3918, 0.7096, 0.8786], ["Al", 0.3691, 0.887, 0.5158], ["O", 0.5331, 0.4339, 0.7688], ["O", 0.6005, 0.648, 0.9856], ["Ta", 0.6466, 0.6945, 0.6959], ["O", 0.1562, 0.4221, 0.6395], ["O", 0.2126, 0.0636, 0.8761], ["O", 0.7239, 0.775, 0.9148], ["O", 0.1177, 0.612, 0.9854], ["O", 0.7214, 0.73, 0.485], ["Ta", 0.2296, 0.5767, 0.5971], ["Al", 0.0038, 0.3917, 0.6085], ["Al", 0.2982, 0.3555, 0.5128], ["O", 0.821, 0.9818, 0.9446], ["Al", 0.2452, 0.8867, 0.6062], ["O", 0.2746, 0.4582, 0.9588], ["O", 0.8738, 0.8823, 0.4496], ["O", 0.8627, 0.4078, 0.8711], ["Al", 0.1343, 0.008, 0.9232], ["O", 0.4189, 0.8283, 0.9867], ["O", 0.939, 0.7674, 0.9655], ["O", 0.2725, 0.8115, 0.4814]]}, "structure_after_r2scan": {"lattice_angstrom": [[10.99, 0.0, 0.0], [0.0, 10.99, 0.0], [0.0, 0.0, 31.384]], "sites_fractional": [["Si", 0.9584, 0.9932, 0.4364], ["Si", 0.2537, 0.2768, 0.434], ["Si", 0.0332, 0.5323, 0.433], ["Si", 0.2257, 0.748, 0.4362], ["Si", 0.5161, 0.0306, 0.4426], ["Si", 0.7315, 0.226, 0.4399], ["Si", 0.4628, 0.4889, 0.4402], ["Si", 0.7663, 0.7768, 0.4381], ["Ge", 0.1207, 0.3823, 0.3892], ["Si", 0.376, 0.1328, 0.3973], ["Ge", 0.1143, 0.8881, 0.3959], ["Si", 0.3711, 0.6359, 0.3955], ["Ge", 0.6194, 0.379, 0.4013], ["Si", 0.8637, 0.1311, 0.3912], ["Ge", 0.6149, 0.8793, 0.3979], ["Si", 0.875, 0.6332, 0.3964], ["Si", 0.9966, 0.2485, 0.349], ["Ge", 0.2521, 0.0052, 0.3515], ["Si", 0.9987, 0.7527, 0.3503], ["Ge", 0.2563, 0.5064, 0.348], ["Si", 0.5004, 0.2534, 0.3518], ["Ge", 0.7449, 0.9972, 0.3491], ["Si", 0.5003, 0.751, 0.351], ["Ge", 0.7502, 0.5018, 0.3528], ["Si", 0.1236, 0.1264, 0.3064], ["Si", 0.3764, 0.3736, 0.3064], ["Si", 0.1236, 0.6264, 0.3064], ["Si", 0.3764, 0.8736, 0.3064], ["Si", 0.6236, 0.1264, 0.3064], ["Si", 0.8764, 0.3736, 0.3064], ["Si", 0.6236, 0.6264, 0.3064], ["Si", 0.8764, 0.8736, 0.3064], ["Si", 0.9986, 0.0014, 0.2636], ["Si", 0.2514, 0.2486, 0.2636], ["Si", 0.9986, 0.5014, 0.2636], ["Si", 0.2514, 0.7486, 0.2636], ["Si", 0.4986, 0.0014, 0.2636], ["Si", 0.7514, 0.2486, 0.2636], ["Si", 0.4986, 0.5014, 0.2636], ["Si", 0.7514, 0.7486, 0.2636], ["Ge", 0.1236, 0.3736, 0.2198], ["Si", 0.3764, 0.1264, 0.2198], ["Ge", 0.1236, 0.8736, 0.2198], ["Si", 0.3764, 0.6264, 0.2198], ["Ge", 0.6236, 0.3736, 0.2198], ["Si", 0.8764, 0.1264, 0.2198], ["Ge", 0.6236, 0.8736, 0.2198], ["Si", 0.8764, 0.6264, 0.2198], ["Si", 0.9986, 0.2486, 0.1751], ["Ge", 0.2514, 0.0014, 0.1751], ["Si", 0.9986, 0.7486, 0.1751], ["Ge", 0.2514, 0.5014, 0.1751], ["Si", 0.4986, 0.2486, 0.1751], ["Ge", 0.7514, 0.0014, 0.1751], ["Si", 0.4986, 0.7486, 0.1751], ["Ge", 0.7514, 0.5014, 0.1751], ["Si", 0.1236, 0.1264, 0.1313], ["Si", 0.3764, 0.3736, 0.1313], ["Si", 0.1236, 0.6264, 0.1313], ["Si", 0.3764, 0.8736, 0.1313], ["Si", 0.6236, 0.1264, 0.1313], ["Si", 0.8764, 0.3736, 0.1313], ["Si", 0.6236, 0.6264, 0.1313], ["Si", 0.8764, 0.8736, 0.1313], ["Si", 0.0034, 0.0009, 0.0851], ["Si", 0.2565, 0.2419, 0.0865], ["Si", 0.0042, 0.4893, 0.0887], ["Si", 0.2488, 0.7482, 0.0906], ["Si", 0.503, 0.0017, 0.0871], ["Si", 0.7547, 0.2501, 0.0861], ["Si", 0.5023, 0.4932, 0.0894], ["Si", 0.7558, 0.7467, 0.0899], ["Ge", 0.1073, 0.342, 0.0434], ["Si", 0.3832, 0.1177, 0.038], ["Ge", 0.1271, 0.8632, 0.0422], ["Si", 0.3711, 0.617, 0.0511], ["Ge", 0.6171, 0.3649, 0.041], ["Si", 0.8837, 0.1325, 0.04], ["Ge", 0.6343, 0.872, 0.0462], ["Si", 0.8757, 0.6171, 0.0479], ["Si", 0.981, 0.2167, 0.9788], ["Ge", 0.2937, 0.944, 0.9973], ["Si", 0.0088, 0.7177, 0.0036], ["Ge", 0.2338, 0.4923, 0.0097], ["Si", 0.5283, 0.2192, 0.9928], ["Ge", 0.7459, 0.0126, 0.9977], ["Si", 0.4966, 0.7427, 0.0132], ["Ge", 0.7224, 0.5248, 0.0008], ["O", 0.1797, 0.1734, 0.6183], ["Al", 0.8375, 0.6475, 0.6191], ["Al", 0.2254, 0.2744, 0.6623], ["Ta", 0.4547, 0.5983, 0.5448], ["O", 0.3487, 0.0695, 0.7999], ["O", 0.5573, 0.189, 0.7719], ["O", 0.4655, 0.8689, 0.892], ["Al", 0.4335, 0.9387, 0.68], ["Al", 0.7267, 0.4559, 0.5687], ["O", 0.5215, 0.949, 0.8225], ["O", 0.0054, 0.5266, 0.7152], ["O", 0.088, 0.9405, 0.6288], ["O", 0.4908, 0.5436, 0.4881], ["O", 0.3848, 0.5685, 0.6012], ["Al", 0.533, 0.2511, 0.8966], ["Ta", 0.1721, 0.5332, 0.7002], ["Al", 0.6442, 0.1819, 0.578], ["O", 0.7455, 0.3477, 0.7977], ["O", 0.7371, 0.526, 0.9444], ["Al", 0.527, 0.2027, 0.6641], ["O", 0.94, 0.2588, 0.6353], ["O", 0.1923, 0.258, 0.4809], ["Al", 0.1657, 0.3276, 0.8189], ["O", 0.5504, 0.837, 0.6686], ["O", 0.3805, 0.2314, 0.6416], ["O", 0.3139, 0.3566, 0.8103], ["O", 0.4984, 0.0789, 0.6972], ["O", 0.6663, 0.7441, 0.8288], ["Al", 0.4466, 0.4481, 0.7162], ["Al", 0.0669, 0.097, 0.8403], ["O", 0.298, 0.8369, 0.8418], ["Ta", 0.6292, 0.8675, 0.8658], ["O", 0.8457, 0.4836, 0.6087], ["Al", 0.786, 0.0254, 0.7311], ["O", 0.8696, 0.2237, 0.9395], ["Ta", 0.8984, 0.4585, 0.757], ["Al", 0.8063, 0.1083, 0.9018], ["O", 0.4075, 0.902, 0.7344], ["O", 0.4471, 0.1265, 0.8817], ["O", 0.6367, 0.3331, 0.5653], ["O", 0.8981, 0.8207, 0.7942], ["O", 0.3345, 0.9568, 0.6367], ["O", 0.9508, 0.3043, 0.7513], ["O", 0.4804, 0.5917, 0.6983], ["Al", 0.0476, 0.1811, 0.7451], ["O", 0.0663, 0.9513, 0.8152], ["O", 0.2503, 0.9461, 0.9436], ["Al", 0.0322, 0.1043, 0.6208], ["O", 0.0172, 0.4603, 0.477], ["O", 0.6223, 0.5868, 0.5609], ["O", 0.2879, 0.5011, 0.5369], ["Ta", 0.6512, 0.3091, 0.7485], ["O", 0.9784, 0.0642, 0.4817], ["Al", 0.9619, 0.4657, 0.5264], ["O", 0.4967, 0.2877, 0.9487], ["Al", 0.1553, 0.5601, 0.9333], ["O", 0.0874, 0.6839, 0.8311], ["O", 0.9378, 0.1595, 0.8687], ["Ta", 0.4961, 0.0176, 0.7654], ["O", 0.0039, 0.0914, 0.5667], ["O", 0.0062, 0.9145, 0.8962], ["Al", 0.1919, 0.589, 0.8046], ["O", 0.0587, 0.5155, 0.5705], ["O", 0.7533, 0.1818, 0.7132], ["O", 0.8646, 0.5791, 0.8026], ["Al", 0.7144, 0.3512, 0.8526], ["O", 0.2013, 0.7386, 0.5834], ["O", 0.9074, 0.0487, 0.6538], ["O", 0.2034, 0.6399, 0.6568], ["O", 0.5125, 0.6356, 0.896], ["O", 0.7491, 0.9839, 0.8674], ["O", 0.4345, 0.7608, 0.5394], ["Ta", 0.9661, 0.8746, 0.6709], ["O", 0.8131, 0.5197, 0.5255], ["O", 0.7006, 0.6973, 0.7436], ["O", 0.6286, 0.1157, 0.9797], ["O", 0.9504, 0.7195, 0.6493], ["O", 0.0681, 0.1103, 0.96], ["O", 0.7089, 0.6381, 0.6514], ["Al", 0.6362, 0.6442, 0.9307], ["O", 0.546, 0.3343, 0.6962], ["O", 0.0844, 0.4623, 0.8042], ["O", 0.2837, 0.9732, 0.5579], ["O", 0.9513, 0.3223, 0.5523], ["Al", 0.7492, 0.669, 0.5312], ["O", 0.94, 0.0559, 0.7494], ["O", 0.6262, 0.1266, 0.4545], ["O", 0.8229, 0.7306, 0.5733], ["Ta", 0.3397, 0.1277, 0.5887], ["O", 0.1415, 0.2041, 0.7026], ["O", 0.1224, 0.2969, 0.8716], ["O", 0.5057, 0.1034, 0.5838], ["Al", 0.999, 0.9129, 0.7665], ["O", 0.0631, 0.8573, 0.7191], ["Al", 0.8687, 0.8355, 0.9202], ["Al", 0.8158, 0.183, 0.6588], ["Al", 0.0061, 0.8226, 0.8457], ["Al", 0.9581, 0.5836, 0.8538], ["O", 0.6698, 0.1889, 0.6352], ["Al", 0.4396, 0.4409, 0.8195], ["Ta", 0.3576, 0.0046, 0.8544], ["O", 0.5494, 0.3814, 0.8573], ["O", 0.7621, 0.4432, 0.7235], ["Ta", 0.9055, 0.1609, 0.5258], ["O", 0.3586, 0.3818, 0.4569], ["O", 0.8142, 0.2588, 0.4812], ["O", 0.8183, 0.8931, 0.7008], ["O", 0.9009, 0.725, 0.8753], ["O", 0.3465, 0.5857, 0.8306], ["O", 0.3315, 0.2519, 0.5499], ["O", 0.1111, 0.1895, 0.7968], ["Al", 0.7789, 0.7175, 0.7909], ["O", 0.4566, 0.9828, 0.4865], ["O", 0.6626, 0.9766, 0.7596], ["Ta", 0.9782, 0.3315, 0.8999], ["O", 0.2958, 0.4049, 0.6999], ["O", 0.0295, 0.3511, 0.9579], ["O", 0.0425, 0.5124, 0.8969], ["O", 0.239, 0.6795, 0.9105], ["O", 0.7619, 0.1098, 0.5509], ["O", 0.227, 0.604, 0.7496], ["O", 0.6909, 0.2206, 0.8847], ["O", 0.1322, 0.6364, 0.4464], ["Ta", 0.3673, 0.7131, 0.8765], ["Al", 0.3592, 0.8886, 0.5144], ["O", 0.5166, 0.4359, 0.768], ["O", 0.588, 0.6504, 0.9853], ["Ta", 0.612, 0.6977, 0.693], ["O", 0.1382, 0.4177, 0.6388], ["O", 0.1928, 0.0612, 0.8741], ["O", 0.7034, 0.7854, 0.9167], ["O", 0.1064, 0.6145, 0.9848], ["O", 0.7126, 0.7287, 0.483], ["Ta", 0.2111, 0.5763, 0.5967], ["Al", 0.9856, 0.3906, 0.6072], ["Al", 0.2844, 0.3562, 0.5112], ["O", 0.8101, 0.987, 0.9442], ["Al", 0.223, 0.8884, 0.6039], ["O", 0.2665, 0.4671, 0.9557], ["O", 0.8678, 0.881, 0.4492], ["O", 0.8537, 0.4226, 0.8686], ["Al", 0.1199, 0.0057, 0.9227], ["O", 0.4108, 0.8316, 0.9854], ["O", 0.9306, 0.7738, 0.9659], ["O", 0.2656, 0.8107, 0.4802]]}, "definitions": "The barrier for holes is the channel's valence edge less the insulator's, and that for electrons is the insulator's conduction edge less the channel's. By our own rule, the glass's valence edge passes over one filled level for every 20 anions, which in oxides usually puts it 0.2 to 0.7 eV under the highest, and with nitrogen can put it further. Its conduction edge passes over up to as many empty levels that are spread over fewer than ten atoms.", "notes_on_the_results": {"why_null": "On silicon, melts by this potential put the conduction edges of Al₂O₃, AlN and ZrO₂ 0.9 to 1.7 eV below those from internal photoemission. Si₃Ge wasn't compared, but its faces are mostly silicon, so its barriers are left null too where the cations are mostly Al or mostly Zr."}, "run_times": ["r²SCAN and HSE06 on the channel's crystal in our DFT code (8 atoms): 120 s on 16 vCPUs (Intel Xeon).", "melt, quench and vibrations of the glass with PET-MAD, 6 runs (112 atoms): 2,034 to 2,178 s each on 4 vCPUs (AMD EPYC).", "r²SCAN relaxation of the glass in our DFT code, 6 runs (112 atoms): 104 to 454 s each on 16 vCPUs (AMD EPYC, Intel Xeon).", "levels of the glass in our DFT code, once with HSE06 and twice with dielectric-dependent PBE0, 6 runs (112 atoms): 170 to 621 s each on 16 vCPUs (AMD EPYC, Intel Xeon).", "melt and quench of the insulator on the channel with PET-MAD, 10 runs (233 atoms): 605 to 1,490 s each on 16 vCPUs (AMD EPYC, Intel Xeon).", "r²SCAN relaxation of the stack in our DFT code, 10 runs (233 atoms): 104 to 267 s each on 16 vCPUs (AMD EPYC, Intel Xeon)."]}